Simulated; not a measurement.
{"formula": "AcBrClF", "space_group": "R3m", "property": "Bader charges", "method": {"name": "r²SCAN+rVV10, with Bader's analysis of the density", "program": "our DFT code", "known_error": "In our tests on over 100 crystals, our DFT code's and VASP's mean charges of an element differed by 0.01 e in the median, and by about 0.3 e at most, in perchlorates, where our DFT code's match a calculation with all the electrons."}, "notes": ["A Bader charge is not an oxidation state: in a salt it's usually smaller, and in an alloy it also counts how the atoms share the space.", "Our own script averages the atoms' charges, and gives any maximum of the density on a bond between two like atoms of a non-metal or metalloid to those atoms.", "The values leave out spin–orbit coupling.", "The remaining notes are on the crystal's structure and ground state.", "The gap of a halide in r²SCAN+rVV10 is typically 25 to 35% too narrow, by our tests."], "values": {"mean_charges_e": {"Ac": 2.33, "Br": -0.72, "Cl": -0.76, "F": -0.85}, "mean_basin_volumes_Å3": {"Ac": 22.5, "Br": 38.8, "Cl": 32.1, "F": 13.0}}, "structure": {"cell": {"a": 4.347, "c": 19.755}, "sites": [["Ac", "3a", 0, 0, 0], ["Br", "3a", 0, 0, 0.231], ["Cl", "3a", 0, 0, 0.4215], ["F", "3a", 0, 0, 0.6664]], "relaxed_in": "r²SCAN+rVV10", "starting_structure": "a calculated one from the Alexandria database"}, "ground_state": {"method": "r²SCAN+rVV10", "program": "our DFT code", "energy_above_hull_meV_per_atom": 30, "magnetic_order": "none"}, "run_times": {"this_property": ["Our DFT code, r²SCAN+rVV10 single point with Bader charges (4 atoms, 392 k-points): 11 s on 4 vCPUs (AMD EPYC)."]}}